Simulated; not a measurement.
{"formula": "Ti5Fe4Ni", "space_group": "P4/mmm", "property": "magnetic moments under pressure", "method": {"name": "r²SCAN, from cells of slightly less and more volume with the shape and atoms relaxed, at 0 K", "program": "dft", "known_error": "In our tests of r²SCAN on three strongly magnetic metals, the net moment's fall with pressure was within 12% of the measured one in two of them, but three times too small in YFe₂, and in 29 crystals whose d ln m/d ln V was 1 or more, another meta-GGA found no magnetic order in half, and typically differed by a factor of two in the rest."}, "notes": ["The remaining notes are on the crystal's structure and ground state.", "r²SCAN puts the magnetic metals Cr, Fe and Co too low in energy beside many of their compounds, so one that has been made can seem unstable, most of all where that element is among its competing phases.", "r²SCAN can give a metal moments that are too large, or that the real one lacks, and can choose the wrong order."], "values": {"log_moment_slope_with_log_volume": null, "hydrostatic_bulk_modulus_GPa": null}, "structure": {"cell": {"a": 2.97, "c": 14.874}, "sites": [["Ti", "1a", 0, 0, 0], ["Ti", "2g", 0, 0, 0.1986], ["Ti", "2g", 0, 0, 0.3965], ["Fe", "2h", 0.5, 0.5, 0.1], ["Fe", "2h", 0.5, 0.5, 0.3017], ["Ni", "1d", 0.5, 0.5, 0.5]], "relaxed_in": "r²SCAN", "starting_structure": "a calculated one from the Alexandria database"}, "ground_state": {"method": "r²SCAN", "program": "dft", "energy_above_hull_meV_per_atom": 16, "magnetic_order": "ferrimagnetic"}, "notes_on_the_results": {"notes": ["Under pressure the stress doesn't follow the strain smoothly, as happens near a transition, so the numbers that follow may be far off, and don't count as results. With 2% less and more volume (steps of 0.02 in ln V), and the shape and atoms relaxed, in the same magnetic order, the pressure changes by +2.48 and −0.40 GPa, which is a bulk modulus of 72.0 GPa. Each 1% of volume changes a by 0.41% and c by 0.18%. The integral of the spin density's size, which is 0.91 μB per atom, changes by −20.93% when squeezed and by +32.10% when stretched, so d ln m/d ln V is 13.26. The net moment changes by −0.060 and +0.645 μB per formula unit."]}, "run_times": {"this_property": ["r²SCAN relaxation in a fixed cell, 7 runs (10 atoms, 676 k-points, spin-polarised): from 30 s (3 steps) to 56 s (5 steps) on 16 vCPUs (AMD EPYC), summing to 4.8 min."]}}